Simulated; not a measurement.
{"material": "Cmcm NbB(111) on Pnma PtSi(101)", "family": "joints between two conductors", "design": {"substrate": "PtSi", "film": "NbB", "fit": 1}, "method": "One abrupt interface between two stoichiometric slabs in vacuum, at 0 K, with the film strained to the substrate. Indices are on the axes of each space group's standard setting. Each crystal was relaxed beforehand in r²SCAN+rVV10 in VASP. The learned potential PET-MAD ranked its faces and endings, and with D3 chose the arrangement, and but for magnetic metals and some other magnets set the film's thinning and inner displacements and each slab's far face, which DFT holds as they are. r²SCAN+rVV10 in our DFT code (PAW, 480 eV, dipole correction) relaxed up to 6 Å on each side of the interface, and the same atoms of each slab alone, for up to three pairs of endings. The values are those of the pair with the highest work of separation less the cost of its two cuts, which is the potential's less what the bare slabs gain in DFT.", "check_against_measurements": {"summary": "The works were compared with published values for 30 pairs. The 6 pairs of solid elements, whose values rest on estimated surface energies, were 0.27 J/m² off (root mean square), but the 24 of a metal on a carbide, nitride or boride, mostly measured as liquid drops and then raised by 28% (the median by which the solid metals' calculated surface energies exceed their liquids' measured surface tensions), were 1.3 J/m² too high on average, and their differences hardly beat predicting none (1.15 against 1.26 J/m²). The work functions of 41 faces, nearly all of elements, were 0.31 eV off, and 0.11 eV too low on average. Works between other compounds, and the distance, are unchecked. About a fifth of the library was added after this comparison: most of its magnets, ordered alloys and semimetals, every crystal of over 24 atoms, and those with Pr, Nd or a noble gas.", "properties": {"work of separation": {"bar": "missed, with an error in a change of 1.18 J/m², against a bar of 0.45 and 1.44 for predicting no change", "least_change_taken_as_resolved": "1.45 J/m²"}, "contact potential": {"bar": "missed, with an error in a change of 0.41 eV, against a bar of 0.30 and 0.82 for predicting no change", "least_change_taken_as_resolved": "0.45 eV"}}}, "warnings": ["Nothing tests how far the two crystals would react in time, or whether this interface could be grown. Other faces, endings or oxygen contents can give very different values."], "substrate": {"formula": "PtSi", "space_group": "Pnma", "lattice_lengths_A": [5.611, 3.606, 5.932], "face": "(101)", "cells_in_the_ending": 1, "outer_planes_before_relaxing": "Pt₂Si, Si at 0.9 Å, Si at 1.7 Å, Pt₂Si at 2.5 Å", "on_the_relaxed_bare_face": "each element's outermost atom lies at a depth of 0.0 Å for Si and 0.1 Å for Pt", "bare_work_function_eV": 5.11}, "film": {"formula": "NbB", "space_group": "Cmcm", "lattice_lengths_A": [3.292, 8.725, 3.164], "face": "(111)", "cells_in_the_ending": 1, "outer_planes_before_relaxing": "NbB, NbB at 0.7 Å, NbB at 2.3 Å, NbB at 3.0 Å", "on_the_relaxed_bare_face": "each element's outermost atom lies at a depth of 0.0 Å for B and 0.1 Å for Nb", "note": "The lattice lengths are the unstrained crystal's, and the bare levels the strained film's.", "bare_work_function_eV": 4.19}, "fit": "3 cells of NbB(111) on 2 of PtSi(101), with [3-1-2] along [010], in 58.9 Å² and 120 atoms; the film is strained by −0.9% and −3.8% in the plane and +1.0% along its normal", "values": {"work_of_separation_J_per_m2": 3.44, "shortest_distance_across_A": 2.08, "contact_potential_eV": -0.92}, "standard_errors": {}, "definitions": {"work_of_separation_J_per_m2": "The energy to part the interface into two relaxed slabs, with the film still strained.", "shortest_distance_across_A": "The shortest distance between an atom of the substrate and one of the film.", "contact_potential_eV": "The film's work function less the substrate's, on the bare faces that join."}, "search": ["the learned potential PET-MAD, with D3's dispersion, relaxed 32 placings, and has a work of separation of 3.88 J/m² for this one", "PtSi ends, before relaxing and in one cell of its face, in Pt₂Si, Si at 0.9 Å, Si at 1.7 Å, Pt₂Si at 2.5 Å", "NbB ends, before relaxing and in one cell of its face, in NbB, NbB at 0.7 Å, NbB at 2.3 Å, NbB at 3.0 Å"], "other_endings": [], "bonding": "shortest distance across 2.08 Å (B–Si, the film's atom first); contacts within 1.17 times their covalent radii and 0.7 Å of both atoms' shortest: B–Si 3.4 per nm² at 2.08–2.23 Å, B–Pt 6.8 per nm² at 2.21–2.39 Å, Nb–Pt 11.9 per nm² at 2.53–2.94 Å, Nb–Si 8.5 per nm² at 2.72–3.17 Å", "structure": {"cell_A": [[-7.212, 0.0, 0.0], [-3.606, -8.165, 0.0], [0.0, 0.0, 38.4]], "symbols": "Pt Pt Si Si Si Si Pt Pt Pt Pt Si Si Si Si Pt Pt Pt Pt Si Si Si Si Pt Pt Pt Pt Si Si Si Si Pt Pt Pt Pt Si Si Si Si Pt Pt Pt Pt Si Si Si Si Pt Pt B Nb Nb B B Nb Nb B B Nb Nb B B Nb Nb B B Nb Nb B B Nb Nb B B Nb Nb B B Nb Nb B B Nb Nb B B Nb Nb B B Nb Nb B B Nb Nb B B Nb Nb B B Nb Nb B B Nb Nb B B Nb Nb B B Nb Nb B B Nb Nb B", "substrate_atoms": 48, "positions_from_the_learned_potential_A": [[-4.51, -3.81, 7.2], [-6.31, -7.96, 7.24], [-6.31, -2.22, 7.11], [-6.31, -5.59, 7.77], [-4.51, -7.68, 8.67], [-4.5, -2.93, 9.35], [-4.51, -5.37, 9.6], [-6.3, -1.36, 9.63], [-4.5, -7.77, 11.12], [-6.32, -3.72, 11.18], [-6.31, -6.13, 11.3], [-6.31, -1.34, 12.0], [-4.51, -3.42, 12.77], [-4.5, -6.79, 13.41], [-4.53, -1.06, 13.61], [-6.26, -5.15, 13.62], [-4.47, -3.42, 15.27], [-6.32, -7.53, 15.14], [-6.31, -1.76, 15.27], [-6.31, -5.15, 16.02], [-4.52, -7.16, 16.96], [-4.54, -2.27, 17.68], [-4.67, -4.93, 17.8], [-6.34, -0.57, 17.31], [-8.12, -3.81, 7.2], [-9.92, -7.96, 7.24], [-2.71, -2.22, 7.11], [-2.71, -5.59, 7.77], [-8.11, -7.68, 8.67], [-8.11, -2.93, 9.35], [-8.12, -5.37, 9.6], [-2.7, -1.36, 9.63], [-8.11, -7.77, 11.12], [-2.71, -3.72, 11.18], [-9.91, -6.13, 11.3], [-2.7, -1.34, 12.0], [-8.11, -3.42, 12.77], [-8.1, -6.78, 13.45], [-0.92, -1.05, 13.59], [-2.71, -5.1, 13.59], [-8.05, -3.45, 15.14], [-9.95, -7.35, 15.05], [-2.63, -1.82, 15.39], [-2.75, -5.09, 16.13], [-8.02, -7.32, 17.0], [-8.07, -2.48, 18.15], [-8.08, -4.98, 17.6], [-2.56, -0.77, 17.58], [-8.66, -5.49, 31.29], [-7.23, -1.92, 31.21], [-6.49, -4.64, 30.66], [-8.73, -3.83, 30.65], [-6.43, -6.44, 29.17], [-8.66, -5.64, 28.96], [-7.9, -2.88, 28.52], [-6.53, -4.8, 28.32], [-7.83, -4.68, 26.93], [-6.45, -6.6, 26.75], [-5.69, -3.86, 26.28], [-7.92, -3.04, 26.09], [-5.61, -5.67, 24.71], [-7.84, -4.86, 24.52], [-7.08, -2.11, 24.06], [-5.71, -4.03, 23.87], [-7.01, -3.93, 22.49], [-5.63, -5.84, 22.25], [-8.48, -5.79, 21.83], [-7.11, -2.29, 21.67], [-4.8, -4.9, 20.23], [-7.03, -4.06, 20.09], [-2.68, -4.02, 19.6], [-8.5, -5.93, 19.52], [-1.45, -0.05, 31.29], [-3.62, -4.64, 31.21], [-10.1, -7.36, 30.66], [-5.13, -6.55, 30.65], [-6.43, -1.0, 29.17], [-1.45, -0.19, 28.96], [-4.3, -5.6, 28.52], [-10.13, -7.52, 28.32], [-4.22, -7.4, 26.93], [-6.45, -1.16, 26.75], [-9.3, -6.58, 26.28], [-4.31, -5.76, 26.09], [-5.61, -0.23, 24.71], [-4.23, -7.58, 24.52], [-3.48, -4.84, 24.04], [-9.31, -6.74, 23.86], [-3.4, -6.64, 22.43], [-5.63, -0.37, 22.3], [-1.27, -0.34, 21.82], [-3.49, -5.0, 21.6], [-8.39, -7.58, 20.24], [-3.45, -6.8, 19.97], [-6.32, -6.76, 19.49], [-1.3, -0.53, 19.5], [-5.05, -2.77, 31.29], [-7.23, -7.36, 31.21], [-2.89, -1.92, 30.66], [-5.13, -1.1, 30.65], [-2.83, -3.72, 29.17], [-5.06, -2.91, 28.96], [-4.3, -0.16, 28.52], [-2.92, -2.08, 28.32], [-4.22, -1.96, 26.93], [-2.85, -3.88, 26.75], [-2.09, -1.13, 26.28], [-4.31, -0.32, 26.09], [-2.01, -2.95, 24.71], [-4.23, -2.13, 24.52], [-7.08, -7.55, 24.05], [-2.1, -1.3, 23.86], [-3.4, -1.19, 22.49], [-2.03, -3.11, 22.3], [-4.87, -3.09, 21.84], [-7.1, -7.69, 21.62], [-1.19, -2.17, 20.29], [-3.45, -1.34, 20.12], [-6.26, -1.36, 19.73], [-4.86, -3.23, 19.5]], "relaxed_positions_A": [[-4.51, -3.81, 7.2], [-6.31, -7.96, 7.24], [-6.31, -2.22, 7.11], [-6.31, -5.59, 7.77], [-4.51, -7.68, 8.67], [-4.5, -2.93, 9.35], [-4.51, -5.37, 9.6], [-6.3, -1.36, 9.63], [-4.5, -7.77, 11.12], [-6.32, -3.72, 11.18], [-6.31, -6.13, 11.3], [-6.31, -1.34, 12.0], [-4.51, -3.42, 12.77], [-4.5, -6.78, 13.42], [-4.54, -1.05, 13.61], [-6.27, -5.14, 13.62], [-4.46, -3.4, 15.26], [-6.34, -7.51, 15.13], [-6.32, -1.76, 15.31], [-6.3, -5.09, 16.01], [-4.55, -7.11, 16.9], [-4.5, -2.25, 17.7], [-4.7, -4.91, 17.85], [-6.4, -0.57, 17.35], [-8.12, -3.81, 7.2], [-9.92, -7.96, 7.24], [-2.71, -2.22, 7.11], [-2.71, -5.59, 7.77], [-8.11, -7.68, 8.67], [-8.11, -2.93, 9.35], [-8.12, -5.37, 9.6], [-2.7, -1.36, 9.63], [-8.11, -7.77, 11.12], [-2.71, -3.72, 11.18], [-9.91, -6.13, 11.3], [-2.7, -1.34, 12.0], [-8.11, -3.42, 12.77], [-8.11, -6.77, 13.45], [-0.91, -1.03, 13.58], [-2.71, -5.1, 13.61], [-8.08, -3.42, 15.13], [-9.93, -7.38, 15.07], [-2.65, -1.79, 15.39], [-2.76, -5.09, 16.15], [-8.06, -7.28, 16.97], [-8.08, -2.46, 18.1], [-8.05, -4.94, 17.6], [-2.55, -0.71, 17.56], [-8.65, -5.46, 31.32], [-7.22, -1.89, 31.24], [-6.49, -4.61, 30.69], [-8.73, -3.79, 30.68], [-6.43, -6.41, 29.2], [-8.66, -5.6, 28.99], [-7.9, -2.85, 28.55], [-6.52, -4.76, 28.35], [-7.82, -4.65, 26.96], [-6.45, -6.57, 26.77], [-5.69, -3.82, 26.3], [-7.91, -3.01, 26.12], [-5.61, -5.64, 24.73], [-7.83, -4.82, 24.55], [-7.08, -2.09, 24.08], [-5.7, -4.01, 23.89], [-7.0, -3.9, 22.5], [-5.61, -5.81, 22.29], [-8.47, -5.78, 21.85], [-7.1, -2.27, 21.7], [-4.79, -4.88, 20.24], [-7.01, -4.04, 20.11], [-2.64, -4.04, 19.64], [-8.48, -5.96, 19.51], [-1.44, -0.02, 31.32], [-3.62, -4.61, 31.24], [-10.09, -7.33, 30.69], [-5.12, -6.51, 30.68], [-6.43, -0.97, 29.2], [-1.45, -0.16, 28.99], [-4.29, -5.57, 28.55], [-10.13, -7.49, 28.35], [-4.22, -7.37, 26.96], [-6.45, -1.13, 26.77], [-9.29, -6.54, 26.3], [-4.31, -5.73, 26.12], [-5.61, -0.19, 24.73], [-4.23, -7.54, 24.55], [-3.47, -4.81, 24.07], [-9.3, -6.72, 23.9], [-3.39, -6.62, 22.47], [-5.61, -0.36, 22.33], [-1.25, -0.34, 21.83], [-3.47, -4.99, 21.65], [-8.37, -7.59, 20.25], [-3.42, -6.78, 20.04], [-6.29, -6.74, 19.52], [-1.28, -0.51, 19.47], [-5.05, -2.74, 31.32], [-7.22, -7.33, 31.24], [-2.88, -1.89, 30.69], [-5.12, -1.07, 30.68], [-2.82, -3.69, 29.2], [-5.05, -2.88, 28.99], [-4.29, -0.13, 28.55], [-2.91, -2.04, 28.35], [-4.22, -1.93, 26.96], [-2.84, -3.85, 26.77], [-2.08, -1.1, 26.3], [-4.31, -0.29, 26.12], [-2.0, -2.91, 24.73], [-4.23, -2.1, 24.55], [-7.07, -7.52, 24.07], [-2.09, -1.28, 23.89], [-3.39, -1.17, 22.5], [-2.02, -3.09, 22.32], [-4.85, -3.08, 21.86], [-7.08, -7.69, 21.65], [-1.17, -2.16, 20.29], [-3.41, -1.34, 20.12], [-6.22, -1.35, 19.75], [-4.82, -3.22, 19.51]], "largest_force_eV_per_A": 0.044}, "run_times": ["structure search with the learned potential PET-MAD and D3 (120 atoms): 190 s on 16 vCPUs (AMD EPYC).", "r²SCAN+rVV10 relaxation of a slab in our DFT code, 3 runs (48 to 120 atoms): 125 to 247 s each on 16 vCPUs (Intel Xeon).", "r²SCAN+rVV10 single point of a slab in our DFT code, 3 runs (48 to 120 atoms): 60 to 319 s each on 16 vCPUs (AMD EPYC, Intel Xeon)."]}